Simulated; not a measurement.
{"step": "Ta(NH2)I2* → Ta(NH)I2* + H*", "face": "ε-TaN(10-11)", "about": "Part of a network of reactions for the thermal atomic layer deposition of TaN on itself. The slab was cut from the crystal at rev-vdW-DF2's lattice (a = 5.210, c = 2.913 Å), and is 9.2 Å thick, with its lowest 58% of atoms held and N outermost. In rev-vdW-DF2 it had the lowest surface energy of 12 endings with the film's own formula, of 4 low-index faces that aren't polar, each in its smallest cell. In rev-vdW-DF2's tests of this slab with Cl, CO and an adatom, a finer k-mesh than the energies' moved an energy of adsorption by up to 0.02 eV (0.7%), a wider cell (where the site was the same) by 0.006 eV (0.3%), and more held layers by 0.03 eV (1.1%), where the percentages are of those energies' mean size. Vibrations are taken on a rigid slab, so by the reduced mass the stretch of a bond to one of its N, other than H's, can be a quarter or more too low. The film is taken to be this form of the crystal, though it may grow in another, or be amorphous.", "method": "Plane-wave PAW DFT in our DFT code. rev-vdW-DF2 made the structures and vibrations, from starts that learned potentials proposed, and r²SCAN+rVV10, optB88-vdW and RPBE are single points on those structures. optB88-vdW is close kin to rev-vdW-DF2, so their agreement shows little, and RPBE has no dispersion, so it binds large fragments too weakly. A star marks what is adsorbed. Each fragment is alone in its cell on a clean face, where a film that grows is crowded and rough. Energies are electronic, with no zero-point energy unless they say so. The slab is Ta48N48, with its lowest 56 atoms held, in a cell of 1.12 nm² by 25 Å, with a dipole correction. Its k-mesh is 2×2 shifted for structures and 3×3 shifted for energies, which are extrapolated from a Gaussian smearing of 0.2 eV. Each energy had a search for lower electronic states. rev-vdW-DF2's also tested for a magnet, and the other methods have spin only where it found one. Wavenumbers are with the slab held still, so by the reduced mass the stretch of a bond to one of its atoms is too low, by up to about half where that atom is much the lighter. Reactants and products are each at their lowest found, and apart, from runs that aren't among those timed here. Atoms count as bonded within 1.22 times the sum of their covalent radii plus 0.1 Å, and hollows of different stacking aren't told apart.", "search": "The learned potential PET-MAD began 18 scans and 40 guesses with the bonds half made, and refined the lowest, which it also tried at 24 other places. Another learned potential climbed from 32 copies of the lowest tops. DFT tried 3 of the lowest paths, and a lower one may exist. Moves between sites and conformers are taken to be faster than the step. One calculator jumped between all these structures, which is the likely cause of any warning on its trajectory's energy.", "known_errors": ["Against 15 barriers of small molecules on Ru, Rh, Ir and NiAl, derived from measurements (three are those of functionals that match molecular beams, one of them RPBE), the mean absolute error was 0.41 eV (46% of the mean size) in rev-vdW-DF2, 0.50 (55%) in r²SCAN+rVV10, 0.35 (39%) in optB88-vdW and 0.16 (18%) in RPBE. On average rev-vdW-DF2 put the 7 from the gas 0.56 eV (77%) too low, the 5 splittings on the surface 0.29 eV (31%) too low and the 3 recombinations 0.28 eV (22%) too high. In rev-vdW-DF2, 29 differences between them of over 0.2 eV (0.87 on average) were 58% off, and 86% had the right sign. So rev-vdW-DF2 missed our pass mark (0.2 eV and 25%, with differences under 50% off and 85% right in sign). RPBE met it. Trends between faces are barely tested. No measured case had a halogen, a precursor or a large ligand, or was on Mo or a silicide.", "In all 26 whole reactions that were checked against tabulated enthalpies (of metal halides, carbonyls and RuO₄), all four methods put the way from the gaseous precursor to the film too far uphill, by a mean 1.6 to 1.9 eV a molecule (47% to 57% of the mean size). Their spread doesn't show this error, and how it's shared among the steps is unknown.", "A random 162 steps were searched again on PET-MAD alone, about three times as hard and from another seed. In rev-vdW-DF2 its top was over 0.1 eV lower (about 14% of a typical barrier) in 24, and that much higher in 11. Only 10 of the lower ones were converged saddles that lead to the products, and those were at most 0.5 eV lower.", "As a test of the program alone, VASP made r²SCAN+rVV10 single points on the same structures for 1099 steps of smaller fragments without spin. Its barriers differed from our DFT code's by a mean 0.004 eV (0.6% of their mean size), and by at most 0.03."], "outcome": "The top is a saddle that was converged on DFT's forces, with a negative curvature along its mode. DFT relaxations from its two sides gave the structures before and after it. Those could stop at 0.05 eV/Å, so either may be a shelf and no true minimum.", "top_above_the_reactants_eV": {"rev-vdW-DF2": 0.61, "r²SCAN+rVV10": 0.65, "optB88-vdW": 0.75, "RPBE": 0.98, "range": "0.37 eV, 49% of their mean size (0.14 eV without RPBE)"}, "reaction_energy_eV": {"rev-vdW-DF2": -1.44, "r²SCAN+rVV10": -1.59, "optB88-vdW": -1.44, "RPBE": -1.33, "range": "0.26 eV, 18% of their mean size (0.15 eV without RPBE)", "signs": "agree"}, "rates": {"about": "By transition-state theory, at kT/h over the highest in free energy of the top and the two sides, with no tunnelling, diffusion or count of equivalent paths. Where two fragments meet, a constant is per site, and is to be multiplied by both coverages. The adsorbate's atoms vibrate harmonically on a rigid slab, with imaginary modes and those under 50 cm⁻¹ raised to that, which understates the entropy of what is loosely bound.", "°C": [200, 300, 400], "forward": {"rev-vdW-DF2_zero_point_change_to_the_top_eV": -0.14, "rev-vdW-DF2_prefactor_over_the_top_at_300_°C_per_s": "3.8e+12", "log10_rate_constant_per_s": {"rev-vdW-DF2": [7.6, 8.5, 9.1], "r²SCAN+rVV10": [7.1, 8.1, 8.8], "optB88-vdW": [6.1, 7.3, 8.1], "RPBE": [3.6, 5.2, 6.3], "range": [4.0, 3.3, 2.8], "range_without_RPBE": [1.5, 1.2, 1.0]}}, "backward": {"rev-vdW-DF2_zero_point_change_to_the_top_eV": -0.02, "rev-vdW-DF2_prefactor_over_the_top_at_300_°C_per_s": "7.8e+12", "log10_rate_constant_per_s": {"rev-vdW-DF2": [-8.8, -5.0, -2.3], "r²SCAN+rVV10": [-10.8, -6.6, -3.7], "optB88-vdW": [-10.3, -6.2, -3.3], "RPBE": [-11.6, -7.3, -4.2], "range": [2.8, 2.3, 1.9], "range_without_RPBE": [2.0, 1.6, 1.4]}}}, "in_rev-vdW-DF2": {"apart": {"Ta(NH2)I2*": "Ta to 1 N and 4 Ta; I to 1 Ta; N to 1 Ta", "Ta(NH)I2*": "Ta to 1 N and 4 Ta; I to 1 Ta; N to 2 Ta", "H*": "H to 2 Ta"}, "along_the_path": {"before": {"eV_against_the_top_on_the_structures_mesh": -0.01, "parting_N4–H6_Å": 1.09, "bonded": "Ta to 2 N and 4 Ta; I to 1 Ta; I to 2 Ta; N to 2 Ta; H to 1 Ta"}, "top": {"eV_against_the_top_on_the_structures_mesh": 0.0, "parting_N4–H6_Å": 1.18, "bonded": "Ta to 2 N and 4 Ta; I to 1 Ta; I to 2 Ta; N to 2 Ta; H to 1 Ta"}, "after": {"eV_against_the_top_on_the_structures_mesh": -1.66, "parting_N4–H6_Å": 2.42, "bonded": "Ta to 2 N and 4 Ta; I to 1 Ta (×2); N to 2 Ta; H to 2 Ta"}}, "at_the_top": {"bonds_to_the_slab_Å": {"Ta1–N(s)": [2.04, 2.05], "Ta1–Ta(s)": [2.69, 3.17, 3.18, 3.29], "I2–Ta(s)": [2.97], "I3–Ta(s)": [3.05, 3.49], "N4–Ta(s)": [2.34, 2.39], "H6–Ta(s)": [2.02]}, "own_bonds_Å": {"Ta1–I2": 2.91, "Ta1–I3": 2.87, "Ta1–N4": 2.19, "N4–H5": 1.03, "N4–H6": 1.18}, "bader_charge_e": -0.25, "bader_charges_e": {"Ta1": 1.63, "I2": -0.54, "I3": -0.53, "N4": -1.33, "H5": 0.38, "H6": 0.14}, "work_function_eV": {"clean": 4.28, "with_it": 3.89}, "d_band_centre_of_the_bonded_atoms_when_clean_eV": 0.92, "largest_move_of_a_slab_atom_Å": 0.28, "wavenumbers_cm-1": "261i 33 46 57 67 90 104 127 158 191 321 405 555 585 834 1277 1620 3365", "structure_Å": "Ta1 0.00 0.00 0.98; I2 -2.39 1.16 2.15; I3 1.70 2.09 1.96; N4 1.56 -1.53 0.97; H5 1.60 -1.98 1.89; H6 2.67 -1.76 0.67; Ta(s) -1.36 -0.09 -1.34; Ta(s) 0.57 2.54 -0.84; Ta(s) 0.57 -2.72 -0.78; N(s) 0.73 0.48 -0.88; Ta(s) 2.82 -0.12 -0.50; N(s) -1.03 -1.60 0.22; Ta(s) -2.53 2.51 -0.49"}}, "run_times": ["a search for a fragment's poses with the learned potential PET-MAD (102 atoms): 598 s on 16 vCPUs (AMD EPYC).", "a search for a step's saddles with the learned potential PET-MAD (102 atoms): 1,024 s on 16 vCPUs (Intel Xeon).", "rev-vdW-DF2 search for a saddle and its ends in our DFT code, with the learned potential PET-MAD choosing the steps, 2 runs (102 atoms): 1,421 to 2,484 s each on 16 vCPUs (AMD EPYC, Intel Xeon).", "rev-vdW-DF2 relaxation of a slab in our DFT code (96 atoms): 72 s on 16 vCPUs (AMD EPYC).", "rev-vdW-DF2 single point on a slab in our DFT code, with a search for lower electronic states, 3 runs (96 to 102 atoms): 51 to 2,479 s each on 16 vCPUs (Intel Xeon).", "r²SCAN+rVV10 single point on a slab in our DFT code, with a search for lower electronic states, 2 runs (96 to 102 atoms): 306 to 514 s each on 16 vCPUs (Intel Xeon).", "optB88-vdW single point on a slab in our DFT code, with a search for lower electronic states, 2 runs (96 to 102 atoms): 78 to 319 s each on 16 vCPUs (AMD EPYC, Intel Xeon).", "RPBE single point on a slab in our DFT code, with a search for lower electronic states, 2 runs (96 to 102 atoms): 117 to 153 s each on 16 vCPUs (Intel Xeon).", "searches for saddles and their ends with a learned potential, and not DFT (102 atoms): 30 s on one shared H100.", "rev-vdW-DF2 force constants of an adsorbate by finite differences in our DFT code (102 atoms): 1,684 s on 16 vCPUs (Intel Xeon)."]}